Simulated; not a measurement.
{"formula": "Mn3Ni12Sn", "space_group": "P4/mmm", "property": "Bader charges", "method": {"name": "r²SCAN, with Bader's analysis of the density", "program": "our DFT code", "known_error": "In our tests on over 100 crystals, our DFT code's and VASP's mean charges of an element differed by 0.01 e in the median, and by about 0.3 e at most, in perchlorates, where our DFT code's match a calculation with all the electrons."}, "notes": ["A Bader charge is not an oxidation state: in a salt it's usually smaller, and in an alloy it also counts how the atoms share the space.", "Our own script averages the atoms' charges, and gives any maximum of the density on a bond between two like atoms of a non-metal or metalloid to those atoms.", "Electrons between the atoms, as in an electride, count as an atom's unless the density has a maximum there.", "The values leave out spin–orbit coupling.", "The remaining notes are on the crystal's structure and ground state.", "r²SCAN can give a metal moments that are too large, or that the real one lacks, and can choose the wrong order."], "caution": "The crystal's structure or ground state is in some doubt; see the notes after the results.", "structure": {"cell": {"a": 3.6, "c": 14.261}, "sites": [["Mn", "1a", 0, 0, 0], ["Mn", "2g", 0, 0, 0.2441], ["Ni", "1c", 0.5, 0.5, 0], ["Ni", "1d", 0.5, 0.5, 0.5], ["Ni", "2h", 0.5, 0.5, 0.2457], ["Ni", "4i", 0, 0.5, 0.1223], ["Ni", "4i", 0, 0.5, 0.3666], ["Sn", "1b", 0, 0, 0.5]], "relaxed_in": "r²SCAN", "starting_structure": "a calculated one from the Alexandria database"}, "values": {"mean_charges_e": {"Mn": 0.68, "Ni": -0.22, "Sn": 0.56}, "mean_basin_volumes_Å3": {"Mn": 10.1, "Ni": 11.7, "Sn": 14.5}}, "ground_state": {"method": "r²SCAN", "program": "our DFT code", "energy_above_hull_meV_per_atom": 12, "magnetic_order": "ferromagnetic", "kind_of_order_is_decided_in_this_method": false}, "notes_on_the_results": {"notes": ["The remaining notes are on the crystal's structure and ground state.", "The magnetic order is undecided, since the lowest states are too close to rank with confidence."]}, "run_times": {"this_property": ["Our DFT code, r²SCAN single point with Bader charges (16 atoms, 1,352 k-points, spin-polarised): 3.1 min on 16 vCPUs (Intel Xeon)."]}}